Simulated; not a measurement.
{"formula": "Ra2YWO6", "space_group": "R-3m", "property": "band gap", "method": {"name": "HSE06, without phonons or spin–orbit coupling", "program": "dft", "known_error": "In our one test on a magnet of a 4d or 5d metal HSE06's gap was about 2 eV wider than the measured one, and in 44 magnetic insulators of 3d metals it missed by 0.7 eV on average."}, "notes": ["Whether the gap is direct is judged in the zone of the magnetic cell, which is twice as large as the crystal's primitive cell and folds its bands.", "Spin–orbit coupling, which is left out, may change this gap.", "An atomic sphere holds only a third to three quarters of a 4d or 5d ion's spin.", "The remaining notes are on the crystal's structure and ground state.", "Nearly all the compounds of Ra from which the hull is built are copies of like elements' compounds, so a missing competing phase is likelier than usual.", "The gap in r²SCAN+U may be too narrow, but a U on Mo or W can also open a gap in a crystal that is really a metal.", "The magnetic orders were compared without spin–orbit coupling, which is strong on W, and can change which is lowest.", "r²SCAN+U can choose the wrong magnetic order, or give one to a crystal that really has none.", "A U can give moments to a compound with one d electron that really has none, as it does the metal SrVO₃, and VO₂, whose ions really pair.", "With a U, an order of the d orbitals can distort a crystal far more than it really does."], "caution": "Some of these results are doubtful; see the notes after them.", "values": {"band_gap_eV": 0.9, "gap_type": "indirect", "least_direct_gap_eV": 1.29, "band_gap_with_spin_orbit_eV": null, "sizes_of_the_largest_moments_within_atomic_spheres_μB": {"W": 0.42}}, "structure": {"cell": {"a": 6.048, "c": 14.553}, "sites": [["Ra", "6c", 0, 0, 0.2514], ["Y", "3a", 0, 0, 0], ["W", "3b", 0, 0, 0.5], ["O", "18h", 0.1574, 0.8426, 0.5768]], "relaxed_in": "r²SCAN+U (U = 3 eV on W)", "starting_structure": "a guess, made by putting other elements into another crystal's structure, with its cell estimated from like compounds, by learned potentials and a fit to DFT's volumes"}, "ground_state": {"method": "r²SCAN+U", "program": "dft", "energy_above_hull_meV_per_atom": 0, "band_gap_eV": 1.1, "band_gap_with_spin_orbit_eV": 1.03, "magnetic_order": "antiferromagnetic"}, "notes_on_the_results": {"notes": ["HSE06 can hold up moments and open a false gap in a compound of a 4d or 5d metal that is really a metal, as many ruthenates and molybdates are.", "HSE06 with spin–orbit coupling isn't set up here for magnets. The change that the coupling makes in r²SCAN+U would leave a gap of 0.82 eV, but what it does to this partly filled shell there needn't hold in HSE06.", "The remaining notes are on the crystal's structure and ground state.", "The crystal's relaxation began in space group Fm-3m with 10 atoms in the primitive cell, and didn't keep that symmetry.", "The lowest calculated mixture of competing phases rests on the fitted energy of W, with which that metal's compounds are usually off by 0.1 eV for each of its atoms, and seldom by over 0.3. Alloys and other metal-rich compounds of W are left out in r²SCAN+U, and one of them might lower the mixture."]}, "run_times": {"this_property": ["HSE06 single point with band energies, 2 runs (20 atoms, 24 k-points, bands at 5 k-points, spin-polarised): 2.1 to 2.7 min each on 32 vCPUs (Intel Xeon).", "PBEsol+U single point, 2 runs (20 atoms, 15 k-points, spin-polarised): 37 to 38 s each on 4 vCPUs (Intel Xeon).", "PBEsol+U search for the lowest filling of the orbitals (20 atoms, 15 k-points, spin-polarised, light settings): 4.0 min on 4 vCPUs (Intel Xeon).", "Together these used 2.9 vCPU-hours."]}}